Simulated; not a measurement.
{"formula": "Ba6MgIn3", "space_group": "P2_1/m", "property": "relaxed structure and formation energy", "method": {"name": "r²SCAN", "program": "dft", "known_error": "On alloys and other crystals with few anions or none in our tests, it missed measured formation enthalpies by 0.05 eV per atom and volumes by 1.5% on average. Its competing phases and elements may have used any of our builds. Put on one zero, their energies agreed within 0.13 meV per atom in nine of ten, but about one magnetic run in fifty ended in another state."}, "notes": ["DFT took every step of the relaxation. No distortion of lower symmetry was looked for, except any that an order of spins or orbitals brings, so the crystal may be unstable against one.", "The hull is built from a list of measured and predicted phases of these elements, in the same method. Most of those were relaxed by a learned potential and then loosely by DFT, which in a few left the potential's cell as it was.", "The states at the Fermi level are averaged over about 0.1 eV.", "A label such as Ba1 counts that element's sites, in the structure's order.", "The formation energy is relative to bcc Ba, hcp Mg and tetragonal In.", "Our list of phases has no other structure of this formula, so none was compared."], "values": {"formation_energy_eV_per_atom": -0.345, "energy_above_hull_meV_per_atom": 68, "cohesive_energy_eV_per_atom": 2.46, "band_gap_eV": 0.0, "states_at_fermi_level_per_eV_per_atom": 0.75, "unenhanced_sommerfeld_coefficient_mJ_per_K2_per_mol_of_atoms": 1.76, "density_g_per_cm3": 4.69, "volume_Å3_per_atom": 42.19, "magnetic_order": "none", "dimensions_of_bonding": 3, "is_polar": false, "nearest_neighbours_Å": {"Ba–In": 3.5, "Ba–Ba": 3.72, "Ba–Mg": 3.73}, "neighbours": {"Ba1": "7 In at 3.68 to 4.07 Å and 5 Ba (2 at 3.90 and 3 at 4.12 Å) [anticuboctahedron]", "Ba2": "4 In (1 at 3.52, 2 at 3.82 and 1 at 3.84 Å), 3 Mg (1 at 3.83 and 2 at 3.90 Å) and 6 Ba at 4.12 to 4.47 Å", "Ba3": "8 Ba at 3.72 to 4.47 Å and 3 In (2 at 3.75 and 1 at 3.86 Å)", "Ba4": "4 In (2 at 3.57, 1 at 3.59 and 1 at 4.16 Å), 6 Ba at 3.72 to 4.12 Å and 1 Mg at 3.73 Å", "Ba5": "4 In (1 at 3.51, 2 at 3.64 and 1 at 4.31 Å), 3 Mg (2 at 3.77 and 1 at 3.78 Å) and 6 Ba at 4.05 to 4.37 Å", "Ba6": "5 In at 3.50 to 4.09 Å, 1 Mg at 4.05 Å and 5 Ba (2 at 4.08, 1 at 4.12 and 2 at 4.14 Å)", "Mg": "8 Ba at 3.73 to 4.05 Å and 2 Mg at 4.07 Å", "In1": "8 Ba at 3.52 to 4.04 Å and 2 In at 3.80 Å", "In2": "11 Ba at 3.57 to 4.31 Å", "In3": "8 Ba at 3.50 to 4.09 Å and 2 In at 3.80 Å"}, "lowest_mixture_of_other_formulas": [{"formula": "Ba28In11", "space_group": "Imm2", "share_of_atoms": 0.459, "formation_energy_eV_per_atom": -0.395, "structure_is_by_analogy": true}, {"formula": "Ba2MgIn", "space_group": "Cmcm", "share_of_atoms": 0.4, "formation_energy_eV_per_atom": -0.375, "structure_is_from": "Alexandria"}, {"formula": "BaIn", "space_group": "Cmcm", "share_of_atoms": 0.141, "formation_energy_eV_per_atom": -0.579, "structure_is_from": "the Materials Project"}], "energy_above_that_mixture_meV_per_atom": 68}, "structure": {"cell": {"a": 10.925, "b": 5.953, "c": 13.564, "beta": 106.95}, "sites": [["Ba", "2e", 0.0292, 0.25, 0.4169], ["Ba", "2e", 0.2315, 0.25, 0.9995], ["Ba", "2e", 0.3698, 0.25, 0.3435], ["Ba", "2e", 0.3908, 0.25, 0.6222], ["Ba", "2e", 0.6773, 0.25, 0.1978], ["Ba", "2e", 0.8558, 0.25, 0.8195], ["Mg", "2e", 0.5322, 0.25, 0.9083], ["In", "2e", 0.1257, 0.25, 0.7279], ["In", "2e", 0.7166, 0.25, 0.523], ["In", "2e", 0.9675, 0.25, 0.1349]], "relaxed_in": "r²SCAN", "before_relaxation": {"source": "a calculated one from the Alexandria database", "space_group": "P2_1/m", "cell": {"a": 10.748, "b": 6.068, "c": 13.716, "beta": 108.78}, "sites": [["Ba", "2e", 0.0281, 0.25, 0.4167], ["Ba", "2e", 0.2363, 0.25, 0.9966], ["Ba", "2e", 0.3665, 0.25, 0.3441], ["Ba", "2e", 0.3896, 0.25, 0.627], ["Ba", "2e", 0.6737, 0.25, 0.1941], ["Ba", "2e", 0.8508, 0.25, 0.8286], ["Mg", "2e", 0.539, 0.25, 0.9071], ["In", "2e", 0.1092, 0.25, 0.7196], ["In", "2e", 0.7253, 0.25, 0.5257], ["In", "2e", 0.9697, 0.25, 0.1302]]}}, "notes_on_the_results": {"notes": ["No moments survive from a start with parallel spins."]}, "run_times": {"relaxation_and_ground_state": ["The learned potential PET-MAD, first guess at the structure, which DFT may not use (20 atoms): 19 s on 4 vCPUs (AMD EPYC).", "r²SCAN single point, 2 runs (20 atoms, 12 k-points, spin-polarised): 1.7 to 2.9 min each on 4 vCPUs (Intel Xeon).", "r²SCAN single point, 13 runs (20 atoms, 60 k-points, light settings): from 8 s to 3.3 min (spin-polarised) on 16 vCPUs, summing to 14 min.", "r²SCAN relaxation, 6 runs (20 atoms): from 33 s (48 k-points, 7 steps) to 2.0 min (18 k-points, spin-polarised, 6 steps) on 16 vCPUs, summing to 7.7 min.", "r²SCAN single point with band energies (20 atoms, 60 k-points, bands at 96 k-points): 35 s on 16 vCPUs (AMD EPYC).", "Together these used 6.2 vCPU-hours."]}}